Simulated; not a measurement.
{"formula": "Ca3Co4Sn13", "space_group": "Pm-3n", "property": "shifts of the vibrations at Γ with pressure", "method": {"name": "harmonic modes at Γ, from force constants by perturbation theory in r²SCAN, in cells with 2% less and more volume, with the shape and atoms relaxed", "program": "The DFT code, with our own scripts for the modes and their slopes", "known_error": "In our only test on a metal, Sb, the slope was nearly twice the measured one, while in 14 insulators without moments, half of 62 measured slopes, all under 10 cm⁻¹ per GPa, were met within 0.4."}, "notes": ["A Grüneisen parameter is −d ln ν/d ln V, and a slope is that times the frequency over the bulk modulus, both at zero pressure and 0 K.", "Under 50 cm⁻¹ neither a Grüneisen parameter nor a slope counts as a value, since a small error in the forces can change them much.", "In our tests, two codes' Grüneisen parameters differed by up to 0.15 for lines above 170 cm⁻¹, and mostly by up to 0.4 for those from 90 to 150, and none under 90 was compared. For a line near 90 cm⁻¹ that pressure softens fast, they were −5.9 and −4.4.", "In our tests on 20 non-magnetic metals in r²SCAN, 1.5 times the k-points along each axis changed the highest line's Grüneisen parameter by 3% or less in 18, and by 10 and 14% in the other two.", "The k-points can move a metal's low modes far: in our tests a denser mesh raised one by half in one metal, and made a large imaginary one real in another.", "The values leave out spin–orbit coupling.", "The remaining notes are on the crystal's structure and ground state.", "r²SCAN puts the magnetic metals Cr, Fe and Co too low in energy beside many of their compounds, so one that has been made can seem unstable, most of all where that element is among its competing phases. r²SCAN puts grey tin, the reference for Sn, about 0.1 eV per atom too far below white tin, the metal (against the real difference in Mehl et al., arXiv:2010.07168). So a metal's formation energy can be about 0.1 eV too high for each Sn atom, as our fit to measured intermetallics also finds, with a wide scatter. That changes its energy above the hull only where elemental Sn is a competing phase."], "caution": "Some of these results are doubtful; see the notes after them.", "values": {"highest_mode_slope_cm-1_per_GPa": 5.9, "highest_mode_gruneisen_parameter": 2.03, "least_gruneisen_parameter_of_modes_from_50_cm-1": 0.8, "modes": [{"frequency_cm-1": 31, "symmetry": "Eg", "allowed_in": "Raman", "gruneisen_parameter": null, "slope_cm-1_per_GPa": null, "kinetic_energy_and_motion": "Sn 100%"}, {"frequency_cm-1": 32, "symmetry": "T1u", "allowed_in": "infrared", "gruneisen_parameter": null, "slope_cm-1_per_GPa": null, "kinetic_energy_and_motion": "Sn 100%"}, {"frequency_cm-1": 41, "symmetry": "T2u", "allowed_in": "neither Raman nor infrared", "gruneisen_parameter": null, "slope_cm-1_per_GPa": null, "kinetic_energy_and_motion": "Sn 100%"}, {"frequency_cm-1": 58, "symmetry": "T2g", "allowed_in": "Raman", "gruneisen_parameter": 1.7, "slope_cm-1_per_GPa": 1.3, "kinetic_energy_and_motion": "Sn 80%, Co 19%"}, {"frequency_cm-1": 59, "symmetry": "Eg", "allowed_in": "Raman", "gruneisen_parameter": 2.5, "slope_cm-1_per_GPa": 2.0, "kinetic_energy_and_motion": "Sn 100%"}, {"frequency_cm-1": 60, "symmetry": "T1g", "allowed_in": "neither Raman nor infrared", "gruneisen_parameter": 1.4, "slope_cm-1_per_GPa": 1.1, "kinetic_energy_and_motion": "Sn 91%"}, {"frequency_cm-1": 63, "symmetry": "T2u", "allowed_in": "neither Raman nor infrared", "gruneisen_parameter": 1.5, "slope_cm-1_per_GPa": 1.3, "kinetic_energy_and_motion": "Sn 100%"}, {"frequency_cm-1": 66, "symmetry": "T1u", "allowed_in": "infrared", "gruneisen_parameter": 1.8, "slope_cm-1_per_GPa": 1.6, "kinetic_energy_and_motion": "Sn 96%"}, {"frequency_cm-1": 73, "symmetry": "T1g", "allowed_in": "neither Raman nor infrared", "gruneisen_parameter": 1.5, "slope_cm-1_per_GPa": 1.4, "kinetic_energy_and_motion": "Sn 89%"}, {"frequency_cm-1": 75, "symmetry": "T2g", "allowed_in": "Raman", "gruneisen_parameter": 2.0, "slope_cm-1_per_GPa": 1.9, "kinetic_energy_and_motion": "Sn 94%"}, {"frequency_cm-1": 79, "symmetry": "T2u", "allowed_in": "neither Raman nor infrared", "gruneisen_parameter": 1.8, "slope_cm-1_per_GPa": 1.9, "kinetic_energy_and_motion": "Sn 90%"}, {"frequency_cm-1": 80, "symmetry": "T1u", "allowed_in": "infrared", "gruneisen_parameter": 1.9, "slope_cm-1_per_GPa": 2.0, "kinetic_energy_and_motion": "Sn 80%"}, {"frequency_cm-1": 83, "symmetry": "A2g", "allowed_in": "neither Raman nor infrared", "gruneisen_parameter": 1.2, "slope_cm-1_per_GPa": 1.3, "kinetic_energy_and_motion": "Sn 98%"}, {"frequency_cm-1": 94, "symmetry": "A2g", "allowed_in": "neither Raman nor infrared", "gruneisen_parameter": 2.8, "slope_cm-1_per_GPa": 3.4, "kinetic_energy_and_motion": "Sn 57%, Ca 42%"}, {"frequency_cm-1": 95, "symmetry": "T2g", "allowed_in": "Raman", "gruneisen_parameter": 1.8, "slope_cm-1_per_GPa": 2.2, "kinetic_energy_and_motion": "Sn 79%, Co 15%"}, {"frequency_cm-1": 97, "symmetry": "A2u", "allowed_in": "neither Raman nor infrared", "gruneisen_parameter": 0.8, "slope_cm-1_per_GPa": 1.0, "kinetic_energy_and_motion": "Sn 80%, Co 20%"}, {"frequency_cm-1": 102, "symmetry": "T1g", "allowed_in": "neither Raman nor infrared", "gruneisen_parameter": 1.3, "slope_cm-1_per_GPa": 1.8, "kinetic_energy_and_motion": "Sn 82%, Co 17%"}, {"frequency_cm-1": 104, "symmetry": "Eu", "allowed_in": "neither Raman nor infrared", "gruneisen_parameter": 1.2, "slope_cm-1_per_GPa": 1.6, "kinetic_energy_and_motion": "Sn 71%, Co 29%"}, {"frequency_cm-1": 106, "symmetry": "T2u", "allowed_in": "neither Raman nor infrared", "gruneisen_parameter": 2.0, "slope_cm-1_per_GPa": 2.7, "kinetic_energy_and_motion": "Sn 97%"}, {"frequency_cm-1": 108, "symmetry": "A1g", "allowed_in": "Raman", "gruneisen_parameter": 2.0, "slope_cm-1_per_GPa": 2.8, "kinetic_energy_and_motion": "Sn 100%"}, {"frequency_cm-1": 109, "symmetry": "T1u", "allowed_in": "infrared", "gruneisen_parameter": 1.8, "slope_cm-1_per_GPa": 2.5, "kinetic_energy_and_motion": "Sn 89%"}, {"frequency_cm-1": 115, "symmetry": "Eg", "allowed_in": "Raman", "gruneisen_parameter": 2.5, "slope_cm-1_per_GPa": 3.8, "kinetic_energy_and_motion": "Ca 60%, Sn 40%"}, {"frequency_cm-1": 116, "symmetry": "T1g", "allowed_in": "neither Raman nor infrared", "gruneisen_parameter": 1.9, "slope_cm-1_per_GPa": 2.9, "kinetic_energy_and_motion": "Sn 87%"}, {"frequency_cm-1": 125, "symmetry": "T2u", "allowed_in": "neither Raman nor infrared", "gruneisen_parameter": 2.1, "slope_cm-1_per_GPa": 3.5, "kinetic_energy_and_motion": "Sn 91%"}, {"frequency_cm-1": 126, "symmetry": "T1u", "allowed_in": "infrared", "gruneisen_parameter": 2.1, "slope_cm-1_per_GPa": 3.5, "kinetic_energy_and_motion": "Sn 89%"}, {"frequency_cm-1": 128, "symmetry": "Eg", "allowed_in": "Raman", "gruneisen_parameter": 2.3, "slope_cm-1_per_GPa": 3.9, "kinetic_energy_and_motion": "Sn 91%"}, {"frequency_cm-1": 128, "symmetry": "Eu", "allowed_in": "neither Raman nor infrared", "gruneisen_parameter": 1.8, "slope_cm-1_per_GPa": 3.0, "kinetic_energy_and_motion": "Sn 99%"}, {"frequency_cm-1": 136, "symmetry": "T2g", "allowed_in": "Raman", "gruneisen_parameter": 1.8, "slope_cm-1_per_GPa": 3.2, "kinetic_energy_and_motion": "Sn 75%, Ca 25%"}, {"frequency_cm-1": 144, "symmetry": "A1g", "allowed_in": "Raman", "gruneisen_parameter": 2.0, "slope_cm-1_per_GPa": 3.8, "kinetic_energy_and_motion": "Sn 100%"}, {"frequency_cm-1": 146, "symmetry": "T2u", "allowed_in": "neither Raman nor infrared", "gruneisen_parameter": 1.8, "slope_cm-1_per_GPa": 3.4, "kinetic_energy_and_motion": "Sn 95%"}, {"frequency_cm-1": 148, "symmetry": "T1u", "allowed_in": "infrared", "gruneisen_parameter": 2.3, "slope_cm-1_per_GPa": 4.5, "kinetic_energy_and_motion": "Ca 77%"}, {"frequency_cm-1": 149, "symmetry": "A2g", "allowed_in": "neither Raman nor infrared", "gruneisen_parameter": 2.3, "slope_cm-1_per_GPa": 4.4, "kinetic_energy_and_motion": "Ca 55%, Sn 41%"}, {"frequency_cm-1": 152, "symmetry": "Eg", "allowed_in": "Raman", "gruneisen_parameter": 2.1, "slope_cm-1_per_GPa": 4.2, "kinetic_energy_and_motion": "Sn 61%, Ca 38%"}, {"frequency_cm-1": 166, "symmetry": "A1u", "allowed_in": "neither Raman nor infrared", "gruneisen_parameter": 1.7, "slope_cm-1_per_GPa": 3.7, "kinetic_energy_and_motion": "Sn 100%"}, {"frequency_cm-1": 176, "symmetry": "T2u", "allowed_in": "neither Raman nor infrared", "gruneisen_parameter": 1.82, "slope_cm-1_per_GPa": 4.2, "kinetic_energy_and_motion": "Ca 85%"}, {"frequency_cm-1": 176, "symmetry": "T1u", "allowed_in": "infrared", "gruneisen_parameter": 1.96, "slope_cm-1_per_GPa": 4.5, "kinetic_energy_and_motion": "Ca 79%, Sn 15%"}, {"frequency_cm-1": 177, "symmetry": "T1g", "allowed_in": "neither Raman nor infrared", "gruneisen_parameter": 1.66, "slope_cm-1_per_GPa": 3.9, "kinetic_energy_and_motion": "Ca 77%"}, {"frequency_cm-1": 188, "symmetry": "T2g", "allowed_in": "Raman", "gruneisen_parameter": 1.78, "slope_cm-1_per_GPa": 4.4, "kinetic_energy_and_motion": "Ca 63%, Sn 37%"}, {"frequency_cm-1": 201, "symmetry": "Eg", "allowed_in": "Raman", "gruneisen_parameter": 2.03, "slope_cm-1_per_GPa": 5.3, "kinetic_energy_and_motion": "Co 90%"}, {"frequency_cm-1": 202, "symmetry": "T2u", "allowed_in": "neither Raman nor infrared", "gruneisen_parameter": 2.07, "slope_cm-1_per_GPa": 5.5, "kinetic_energy_and_motion": "Co 87%"}, {"frequency_cm-1": 202, "symmetry": "T1g", "allowed_in": "neither Raman nor infrared", "gruneisen_parameter": 2.15, "slope_cm-1_per_GPa": 5.7, "kinetic_energy_and_motion": "Co 78%, Sn 17%"}, {"frequency_cm-1": 210, "symmetry": "T2g", "allowed_in": "Raman", "gruneisen_parameter": 2.08, "slope_cm-1_per_GPa": 5.7, "kinetic_energy_and_motion": "Co 65%, Sn 35%"}, {"frequency_cm-1": 211, "symmetry": "T1u", "allowed_in": "infrared", "gruneisen_parameter": 1.86, "slope_cm-1_per_GPa": 5.1, "kinetic_energy_and_motion": "Co 82%"}, {"frequency_cm-1": 213, "symmetry": "Eu", "allowed_in": "neither Raman nor infrared", "gruneisen_parameter": 2.07, "slope_cm-1_per_GPa": 5.8, "kinetic_energy_and_motion": "Co 71%, Sn 29%"}, {"frequency_cm-1": 218, "symmetry": "A2g", "allowed_in": "neither Raman nor infrared", "gruneisen_parameter": 2.06, "slope_cm-1_per_GPa": 5.9, "kinetic_energy_and_motion": "Co 96%"}, {"frequency_cm-1": 219, "symmetry": "T1u", "allowed_in": "infrared", "gruneisen_parameter": 2.08, "slope_cm-1_per_GPa": 5.9, "kinetic_energy_and_motion": "Co 71%, Sn 26%"}, {"frequency_cm-1": 223, "symmetry": "A2u", "allowed_in": "neither Raman nor infrared", "gruneisen_parameter": 2.08, "slope_cm-1_per_GPa": 6.0, "kinetic_energy_and_motion": "Co 80%, Sn 20%"}, {"frequency_cm-1": 223, "symmetry": "T1g", "allowed_in": "neither Raman nor infrared", "gruneisen_parameter": 2.03, "slope_cm-1_per_GPa": 5.9, "kinetic_energy_and_motion": "Co 78%, Sn 22%"}], "bulk_modulus_GPa": 76}, "structure": {"cell": {"a": 9.565}, "sites": [["Ca", "6c", 0.25, 0, 0.5], ["Co", "8e", 0.25, 0.25, 0.25], ["Sn", "2a", 0, 0, 0], ["Sn", "24k", 0, 0.1585, 0.3004]], "relaxed_in": "r²SCAN", "starting_structure": "a calculated one from the Materials Project"}, "ground_state": {"method": "r²SCAN", "program": "dft", "energy_above_hull_meV_per_atom": 53, "magnetic_order": "none"}, "notes_on_the_results": {"notes": ["If it's really a metal, free electrons largely hide the infrared lines.", "In its harmonic spectrum, by frozen waves, a mode at Γ or on the zone's boundary is too soft, beside the calculation's noise, to be sure of its frequency or that it's real."]}, "run_times": {"this_property": ["r²SCAN relaxation in a fixed cell, 3 runs (40 atoms, 108 k-points): from 30 s (4 steps) to 58 s (3 steps) on 16 vCPUs, summing to 2.2 min.", "r²SCAN DFPT Γ-point phonons with their ground state, 3 runs (40 atoms, 108 k-points): 2.2 to 2.8 h each on 32 vCPUs (Intel Xeon), summing to 7.7 h.", "Together these used 248 vCPU-hours."]}}